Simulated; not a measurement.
{"formula": "TmNi2B2C", "space_group": "I4/mmm", "property": "relaxed structure and ground state", "method": {"name": "revPBE+D3", "program": "our DFT code", "in_general": "The crystal is relaxed with density functional theory in our DFT code, a plane-wave PAW code, using revPBE+D3, with spin. That is revPBE, a GGA functional, with the D3(BJ) correction for dispersion forces. DFT starts from a learned potential's guess (PET-MAD or PET-OMat) where that lies near the starting structure, and from the starting structure too where the guess goes far. A few collinear magnetic orders are tried wherever a moment survives, and the relaxation keeps the starting symmetry unless such an order lowers it. All this is at 0 K, for perfectly ordered crystals, without zero-point energy, spin–orbit coupling or a Hubbard U.", "caveats": ["Holding 4f in the core can leave false steps in formation energy against La and Lu, which keep it in the valence. We haven't measured them in revPBE+D3. A frozen 4f shell overstates the lanthanides' contraction. In our r²SCAN tests against measured cells, insulators' volumes were typically 2% too large with Pr or Nd and 1 to 2% too small with Dy to Tm, against 0.5% too large with Y, La or Lu.", "Our PAW files hold the 4f electrons of Tm in the core, as those of a trivalent ion, so its 4f moments and levels are left out unless a method treats that shell by name."]}, "notes": ["Tm is calculated as trivalent, with its 4f electrons held in the core, so their moment and levels are left out. Its PAW file is pslibrary's, regenerated by Quantum ESPRESSO 7.5's atomic code with an added f projector that was set by agreement with VASP.", "Holding 4f in the core can leave false steps in formation energy against La and Lu, which keep it in the valence. We haven't measured them in revPBE+D3. A frozen 4f shell overstates the lanthanides' contraction. In our r²SCAN tests against measured cells, insulators' volumes were typically 2% too large with Pr or Nd and 1 to 2% too small with Dy to Tm, against 0.5% too large with Y, La or Lu."], "structure": {"cell": {"a": 3.453, "c": 10.401}, "sites": [["Tm", "2a", 0, 0, 0], ["Ni", "4d", 0, 0.5, 0.25], ["B", "4e", 0, 0, 0.3575], ["C", "2b", 0, 0, 0.5]], "relaxed_in": "revPBE+D3", "starting_structure": "a calculated one from the Materials Project", "before_relaxation": {"space_group": "I4/mmm", "cell": {"a": 3.493, "c": 10.482}, "sites": [["Tm", "2a", 0, 0, 0], ["Ni", "4d", 0, 0.5, 0.25], ["B", "4e", 0, 0, 0.358], ["C", "2b", 0, 0, 0.5]]}}, "values": {"volume_Å3_per_atom": 10.34, "density_g_per_cm3": 8.57, "formation_energy_eV_per_atom": -0.541, "band_gap_eV": 0.0, "magnetic_order_without_4f_moments": "none"}, "notes_on_the_results": {"notes": ["Relaxed TmNi₂B₂C: space group I4/mmm, 6 atoms in the primitive cell, 10.34 Å³ per atom, 8.57 g/cm³", "Neighbours: Tm has 4 C at 2.44 Å, 8 B at 2.86 Å, 8 Ni at 3.12 Å and 4 Tm at 3.45 Å. Ni has 4 B at 2.06 Å, 4 Ni at 2.44 Å and 4 Tm at 3.12 Å [NiB₄ tetrahedron, angles 107 to 114°]. B has 1 C at 1.48 Å and 4 Ni at 2.06 Å. C has 2 B at 1.48 Å (180° apart) and 4 Tm at 2.44 Å.", "Formation energy: −0.541 eV per atom, from hcp Tm (space group P6_3/mmc), ferromagnetic fcc Ni (space group Fm-3m), α-rhombohedral B (space group R-3m) and graphite (space group P6_3/mmc).", "Magnetism: no moments. No lower state came from starting with parallel or opposed spins. Tm's 4f moment is left out, since its 4f electrons are held in the core.", "Band gap (revPBE+D3): none, so it is a metal. The density of states at the Fermi level, averaged over about 0.1 eV, is 0.56 per eV per atom."]}, "run_times": {"this_calculation": ["Our DFT code, revPBE+D3 single point, 11 runs: from 4 s (6 atoms, 512 k-points, light settings) to 39 s (12 atoms, 256 k-points, spin-polarised, light settings) on 4 vCPUs (Intel Xeon), summing to 3.7 min.", "Our DFT code, revPBE+D3 relaxation (6 atoms, 576 k-points, 8 steps): 32 s on 4 vCPUs (Intel Xeon).", "Our DFT code, revPBE+D3 single point with band energies (6 atoms, 800 k-points, bands at 278 k-points): 12 s on 4 vCPUs (Intel Xeon).", "s-dftd3, D3 dispersion energies at several volumes (6 atoms): 1 s on 4 vCPUs (AMD EPYC).", "Together these used 18 vCPU-minutes."]}}